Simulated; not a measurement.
{"formula": "Sc2AsSe", "space_group": "R-3m", "property": "optical response and colour of a metal", "method": {"name": "r²SCAN", "program": "dft", "known_error": "In our tests on 21 metals, its reflectance near 633 nm missed the measured one by 4 percentage points in the median, but by 19 to 28 in copper, TiN and AuAl₂, and in an earlier test by 38 in VN."}, "notes": ["The spectrum is that of independent particles, without local fields or spin–orbit coupling. The free electrons' damping isn't calculated, but taken as 0.1 eV. The transitions between bands are smeared by 0.1 eV, and their lifetimes, which would smooth peaks and dips, are left out.", "A reflectance is a flat surface's at normal incidence, and the colour is that of its mirror reflection in daylight. They and ε are means over polarisations. The film is free-standing and has that mean ε, and the sunlight is AM1.5G. The sphere is far smaller than the wavelength, and a value for a range is a mean over photon energy.", "The lowest plasmon is taken as the first energy at which ε₁ rises through zero with an ε₂ under 2, or under 5 if that zero is sharp. The strongest peak of energy loss can lie far higher."], "values": {"unscreened_plasma_energy_of_free_electrons_eV": 4.55, "least_unscreened_plasma_energy_over_polarisations_eV": 4.11, "polarisation_of_plasmon_and_onset": "across c", "lowest_plasmon_eV": 1.41, "interband_onset_eV": null, "width_of_clear_window_above_plasmon_eV": 0.0, "reflectance_percent": {"450 nm": 33, "550 nm": 28, "633 nm": 25, "650 nm": 25}, "permittivity_at_633_nm": {"ε1": 6.0, "ε2": 5.0}, "interband_ε2": {"0.5 eV": 1.0, "0.75 eV": 8.4, "1 eV": 3.3, "1.25 eV": 2.1, "1.5 eV": 2.3, "2 eV": 4.9, "3 eV": 8.0, "5 eV": 10}, "colour_CIELAB": {"L*": 60, "a*": -1, "b*": -6, "C*": 6}, "sunlight_absorbed_by_an_opaque_piece_percent": 59, "daylight_through_a_10_nm_film_percent": 53, "width_of_hyperbolic_range_eV": 0.0, "absorption_of_a_small_sphere_in_water_um2_per_um3": {"400 to 700 nm": 12, "700 to 1350 nm": 17}, "mean_interband_ε2_from_800_to_2500_nm": 3.5}, "structure": {"cell": {"a": 3.862, "c": 19.055}, "sites": [["Sc", "6c", 0, 0, 0.2548], ["As", "3a", 0, 0, 0], ["Se", "3b", 0, 0, 0.5]], "relaxed_in": "r²SCAN", "starting_structure": "a calculated one from the Alexandria database"}, "ground_state": {"method": "r²SCAN", "program": "dft", "energy_above_hull_meV_per_atom": 6, "magnetic_order": "none"}, "notes_on_the_results": {"notes": ["The free electrons' plasma energy is 4.55 eV (4.8 across c and 4.1 along c). The plasmon is given for light polarised across c, where the crystal conducts best. With the transitions between bands, the lowest plasmon lies at 1.41 eV, where that polarisation's ε₁ rises through zero and ε₂, with the free electrons' part, is 2.1. With such a loss a zero counts only if its width is under a fifth of its energy, and this one's width is 0.18 eV, which depends on the assumed damping. By axis, the lowest plasmons are: 1.41 eV across c and none under 8 eV (a zero at 1.39 eV is too damped) along c.", "Up to 8 eV, the mean ε₂ of the transitions between bands has local peaks of 8.4 at 0.8 eV, 9.0 at 4.0 eV and 10 at 5.0 eV. For light polarised across c, the ε₂ of the transitions between bands is already over 1 at 0.3 eV, the lowest energy that is looked at, so no onset is given. It is over 1 at the plasmon, so no clear window, in which it would stay under 1, opens there.", "At 633 nm, depending on the polarisation, it reflects 24% across c and 27% along c, a contrast of 3 points.", "Between 0.5 and 5 eV, a small sphere of it in water absorbs with its most prominent peak at 1.28 eV, where its cross-section for each volume is 50 μm² per μm³ and ε is −3.2 + 2.2i for the polarisation that absorbs most. The sphere's plasmon needs ε₁ near −3.5 and a small ε₂.", "From 5.45 eV to 6.40 eV, ε₁ is negative for one polarisation and positive for another, and that is the widest of several such stretches. But to count as hyperbolic it has to be larger in size than ε₂ in both, and no such range is 0.05 eV wide. Within that stretch it comes nearest at 6.14 eV, where ε is −0.75 + 5.9i across c and 0.70 + 5.8i along c.", "The remaining notes are on the crystal's structure and ground state.", "The crystal lies 6 meV per atom above another structure of this formula, one from Alexandria in space group P6_3/mmc."]}, "run_times": {"this_property": ["r²SCAN single point with independent-particle optics (4 atoms, 864 k-points, 35 empty bands): 16 min on 4 vCPUs (AMD EPYC)."]}}